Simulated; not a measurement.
{"formula": "Ra2Al2O5", "space_group": "Ima2", "property": "refractive index and optical absorption", "method": {"name": "r²SCAN by independent particles, moved to HSE06's gap, without excitons, local fields, phonons or spin–orbit coupling", "program": "dft", "known_error": "In our tests on 54 crystals with direct gaps over 1.2 eV, it missed the refractive index measured below the gap by 3% on average, while Abbe numbers were about a quarter too high, and absorption near the edge was often only half the measured."}, "notes": ["The onsets share the error of HSE06's gap. In our tests on 150 semiconductors to which it gave 1 to 4 eV, HSE06 missed the measured gap by 0.3 eV on average, and was up to about 1 eV too narrow in ionic ones.", "The remaining notes are on the crystal's structure and ground state.", "Nearly all the compounds of Ra from which the hull is built are copies of like elements' compounds, so a missing competing phase is likelier than usual.", "The gap in r²SCAN is typically 20 to 30% too narrow, by our tests."], "caution": "Some of these results are doubtful; see the notes after them.", "structure": {"cell": {"a": 14.656, "b": 6.085, "c": 5.891}, "sites": [["Ra", "8c", 0.12, 0.0145, 0], ["Al", "4a", 0, 0, 0.5246], ["Al", "4b", 0.25, 0.586, -0.0059], ["O", "4b", 0.25, 0.7467, 0.2459], ["O", "8c", 0.0066, 0.7349, 0.2269], ["O", "8c", 0.1392, 0.0329, 0.4898]], "relaxed_in": "r²SCAN", "starting_structure": "a guess, made by putting other elements into a known structure and scaling its cell"}, "values": {"refractive_index_at_long_wavelengths": 1.91, "electronic_permittivity": 3.65, "refractive_index_at_589_nm": 1.94, "refractive_index_at_589_nm_by_polarisation": {"along a": 1.97, "along b": 1.94, "along c": 1.93}, "birefringence_at_long_wavelengths": 0.03, "birefringence_at_589_nm": 0.032, "abbe_number": 38, "onset_of_direct_absorption_at_1_per_μm_eV": 4.07, "onset_above_band_gap_eV": 0.13, "onset_of_direct_absorption_at_10_per_μm_eV": 5.19, "direct_absorption_at_589_nm_per_μm": 0, "efficiency_of_an_ideal_solar_cell_0.5_μm_thick_by_direct_absorption_percent": 0.0}, "ground_state": {"method": "r²SCAN", "program": "dft", "energy_above_hull_meV_per_atom": 210, "magnetic_order": "none"}, "notes_on_the_results": {"notes": ["Every transition is moved up by 0.83 eV, which makes the least direct gap 3.99 eV, as in HSE06. The band gap in HSE06 is 3.94 eV, and without phonons nothing is absorbed between the two.", "The transition across r²SCAN's least direct gap, at Γ, is allowed: its Kane energy 2|p|²/m is 1.81 eV, as a mean over polarisations (0.00 along a, 0.00 along b and 5.4 along c).", "Some polarisation reaches 1 per μm at 4.00 eV, and at 4.23 eV all of them do, a spread of 0.23 eV. By axis, it is first reached at 4.23 eV along a, 4.20 eV along b and 4.00 eV along c.", "Spin–orbit coupling, which is left out, narrows the least direct gap by 0.12 eV, and may move the onsets by as much.", "The remaining notes are on the crystal's structure and ground state.", "The crystal's relaxation moved far from the starting structure."]}, "run_times": {"this_property": ["HSE06 single point with band energies (18 atoms, 32 k-points, bands at 5 k-points): 33 s on 32 vCPUs (Intel Xeon).", "r²SCAN single point with independent-particle optics, 2 runs (18 atoms, 64 k-points): 46 s (1 k-point for the optics, 49 empty bands) and 14 min (76 empty bands, k·p interpolation between the k-points) on 4 vCPUs (Intel Xeon).", "Together these used 76 vCPU-minutes."]}}